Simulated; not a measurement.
{"series": "Crystals in Pm-3m with 1 C, 1 Pb and 3 X in the primitive cell: Hall coefficients", "what_changes": "the element X, and at times its site or the structure's type", "about": "These values are gathered from the members' own records, and the series may have further members that aren't given here. A pair of members is compared in the methods that have both. The methods disagree on it if two put it in opposite orders, each by more than any stated margin, and it's otherwise too close to tell if one is within that margin. Signs are counted likewise. A percentage is null where the mean size is within the margin. Agreement between methods doesn't show that they're right.", "quantities": [{"quantity": "the mean weak-field Hall coefficient at 295 K, for equal mean free paths, in 1e-10 m³/C", "methods_and_checks": ["Plane-wave PAW DFT, on perfect crystals at zero pressure, some of which may really be disordered, or stable only at another pressure or temperature. The main method is r²SCAN. Every method takes the main one's 0 K lattice. The transport is semiclassical, and the scattering isn't calculated: all states are assumed to have equal paths. The mean is a third of the Hall tensor's trace, and is negative for electrons. Our Hall coefficients missed their lab check, which was fixed beforehand for equal paths. In 15 nonmagnetic compounds at room temperature, two of them silicides and none an aluminide, the main method's differed from the measured ones by a median 59%, with one sign wrong, and 5 of 14 elements' signs were wrong too. For equal times the compounds' differed by 57%, with no sign wrong. With the phonons' own scattering they differed by 39%, with no sign wrong, in the 14 that gave a value. Most of the measurements are of films or were read off figures, and three doubtful ones were left out. Other studies of three of our worst misses, which we looked for only afterwards, differ from those used by up to tenfold and lie nearer to ours, so these figures may overstate our errors up to twofold."], "members": [{"member": "Sc3PbC (Pm-3m)", "note": "In HSE06 the program warned of a possible lower state, with a gap or unpaired spins, though true metals can get that warning too. None was searched for.", "r²SCAN": -4.27, "PBEsol": -4.3, "LAK": -3.96, "HSE06": -4.17, "r²SCAN with spin–orbit coupling": -4.3}, {"member": "Y3PbC (Pm-3m)", "note": "In HSE06 the program warned of a possible lower state, with a gap or unpaired spins, though true metals can get that warning too. None was searched for.", "r²SCAN": -7.8, "PBEsol": -7.8, "LAK": -7.73, "HSE06": -7.96, "r²SCAN with spin–orbit coupling": -6.62}, {"member": "La3PbC (Pm-3m)", "note": "In HSE06 the program warned of a possible lower state, with a gap or unpaired spins, though true metals can get that warning too. None was searched for.", "r²SCAN": -8.33, "PBEsol": -7.53, "LAK": -8.44, "HSE06": -8.21, "r²SCAN with spin–orbit coupling": -7.25}], "agreement": {"margin": 0.05, "all methods": {"on_each_member's_sign": {"agree": 3, "disagree": 0}, "on_each_pair's_order": {"agree": 2, "disagree": 1}}, "PBEsol against r²SCAN": {"on_each_member's_sign": {"agree": 3, "disagree": 0}, "on_each_pair's_order": {"agree": 2, "disagree": 1}, "mean_difference": 0.257, "mean_absolute_difference_as_percent_of_the_mean_size": 4.1, "mean_absolute_difference_in_changes_between_members_as_percent_of_their_mean_size": 20.4}, "LAK against r²SCAN": {"on_each_member's_sign": {"agree": 3, "disagree": 0}, "on_each_pair's_order": {"agree": 3, "disagree": 0}, "mean_difference": 0.09, "mean_absolute_difference_as_percent_of_the_mean_size": 2.4, "mean_absolute_difference_in_changes_between_members_as_percent_of_their_mean_size": 10.3}, "HSE06 against r²SCAN": {"on_each_member's_sign": {"agree": 3, "disagree": 0}, "on_each_pair's_order": {"agree": 3, "disagree": 0}, "mean_difference": 0.02, "mean_absolute_difference_as_percent_of_the_mean_size": 1.9, "mean_absolute_difference_in_changes_between_members_as_percent_of_their_mean_size": 6.9}, "r²SCAN with spin–orbit coupling against r²SCAN": {"on_each_member's_sign": {"agree": 3, "disagree": 0}, "on_each_pair's_order": {"agree": 3, "disagree": 0}, "mean_difference": 0.743, "mean_absolute_difference_as_percent_of_the_mean_size": 11.2, "mean_absolute_difference_in_changes_between_members_as_percent_of_their_mean_size": 29.8}}}, {"quantity": "the mean weak-field Hall coefficient at 295 K, for equal relaxation times, in 1e-10 m³/C", "methods_and_checks": ["Plane-wave PAW DFT, on perfect crystals at zero pressure, some of which may really be disordered, or stable only at another pressure or temperature. The main method is r²SCAN. Every method takes the main one's 0 K lattice. The transport is semiclassical, and the scattering isn't calculated: all states are assumed to have equal times. The mean is a third of the Hall tensor's trace, and is negative for electrons. Our Hall coefficients missed their lab check, which was fixed beforehand for equal paths. In 15 nonmagnetic compounds at room temperature, two of them silicides and none an aluminide, the main method's differed from the measured ones by a median 59%, with one sign wrong, and 5 of 14 elements' signs were wrong too. For equal times the compounds' differed by 57%, with no sign wrong. With the phonons' own scattering they differed by 39%, with no sign wrong, in the 14 that gave a value. Most of the measurements are of films or were read off figures, and three doubtful ones were left out. Other studies of three of our worst misses, which we looked for only afterwards, differ from those used by up to tenfold and lie nearer to ours, so these figures may overstate our errors up to twofold."], "members": [{"member": "Sc3PbC (Pm-3m)", "note": "In HSE06 the program warned of a possible lower state, with a gap or unpaired spins, though true metals can get that warning too. None was searched for.", "r²SCAN": -4.39, "PBEsol": -4.5, "LAK": -4.21, "HSE06": -4.35, "r²SCAN with spin–orbit coupling": -4.3}, {"member": "Y3PbC (Pm-3m)", "note": "In HSE06 the program warned of a possible lower state, with a gap or unpaired spins, though true metals can get that warning too. None was searched for.", "r²SCAN": -9.14, "PBEsol": -9.26, "LAK": -8.95, "HSE06": -9.64, "r²SCAN with spin–orbit coupling": -7.14}, {"member": "La3PbC (Pm-3m)", "note": "In HSE06 the program warned of a possible lower state, with a gap or unpaired spins, though true metals can get that warning too. None was searched for.", "r²SCAN": -7.51, "PBEsol": -6.42, "LAK": -7.74, "HSE06": -7.25, "r²SCAN with spin–orbit coupling": -6.74}], "agreement": {"margin": 0.05, "all methods": {"on_each_member's_sign": {"agree": 3, "disagree": 0}, "on_each_pair's_order": {"agree": 3, "disagree": 0}}, "PBEsol against r²SCAN": {"on_each_member's_sign": {"agree": 3, "disagree": 0}, "on_each_pair's_order": {"agree": 3, "disagree": 0}, "mean_difference": 0.287, "mean_absolute_difference_as_percent_of_the_mean_size": 6.3, "mean_absolute_difference_in_changes_between_members_as_percent_of_their_mean_size": 25.5}, "LAK against r²SCAN": {"on_each_member's_sign": {"agree": 3, "disagree": 0}, "on_each_pair's_order": {"agree": 3, "disagree": 0}, "mean_difference": 0.0467, "mean_absolute_difference_as_percent_of_the_mean_size": 2.9, "mean_absolute_difference_in_changes_between_members_as_percent_of_their_mean_size": 8.8}, "HSE06 against r²SCAN": {"on_each_member's_sign": {"agree": 3, "disagree": 0}, "on_each_pair's_order": {"agree": 3, "disagree": 0}, "mean_difference": -0.0667, "mean_absolute_difference_as_percent_of_the_mean_size": 3.8, "mean_absolute_difference_in_changes_between_members_as_percent_of_their_mean_size": 16.0}, "r²SCAN with spin–orbit coupling against r²SCAN": {"on_each_member's_sign": {"agree": 3, "disagree": 0}, "on_each_pair's_order": {"agree": 3, "disagree": 0}, "mean_difference": 0.953, "mean_absolute_difference_as_percent_of_the_mean_size": 13.6, "mean_absolute_difference_in_changes_between_members_as_percent_of_their_mean_size": 40.2}}}, {"quantity": "the transverse magnetoresistance at 295 K, in 10 T and for a path of 10 nm, in %", "methods_and_checks": ["Plane-wave PAW DFT, on perfect crystals at zero pressure, some of which may really be disordered, or stable only at another pressure or temperature. The main method is r²SCAN. Every method takes the main one's 0 K lattice. The transport is semiclassical, and the scattering isn't calculated: all states are assumed to have equal paths. It's a mean over three axes at right angles, and has no lab check."], "members": [{"member": "Sc3PbC (Pm-3m)", "note": "In HSE06 the program warned of a possible lower state, with a gap or unpaired spins, though true metals can get that warning too. None was searched for.", "r²SCAN": 0.26, "PBEsol": 0.24, "LAK": 0.33, "HSE06": 0.25, "r²SCAN with spin–orbit coupling": 0.17}, {"member": "Y3PbC (Pm-3m)", "note": "In HSE06 the program warned of a possible lower state, with a gap or unpaired spins, though true metals can get that warning too. None was searched for.", "r²SCAN": 0.52, "PBEsol": 0.5, "LAK": 0.56, "HSE06": 0.47, "r²SCAN with spin–orbit coupling": 0.44}, {"member": "La3PbC (Pm-3m)", "note": "In HSE06 the program warned of a possible lower state, with a gap or unpaired spins, though true metals can get that warning too. None was searched for.", "r²SCAN": 0.83, "PBEsol": 0.92, "LAK": 0.97, "HSE06": 0.75, "r²SCAN with spin–orbit coupling": 0.47}], "agreement": {"margin": 0.01, "all methods": {"on_each_member's_sign": {"agree": 3, "disagree": 0}, "on_each_pair's_order": {"agree": 3, "disagree": 0}}, "PBEsol against r²SCAN": {"on_each_member's_sign": {"agree": 3, "disagree": 0}, "on_each_pair's_order": {"agree": 3, "disagree": 0}, "mean_difference": 0.0167, "mean_absolute_difference_as_percent_of_the_mean_size": 8.1, "mean_absolute_difference_in_changes_between_members_as_percent_of_their_mean_size": 19.3}, "LAK against r²SCAN": {"on_each_member's_sign": {"agree": 3, "disagree": 0}, "on_each_pair's_order": {"agree": 3, "disagree": 0}, "mean_difference": 0.0833, "mean_absolute_difference_as_percent_of_the_mean_size": 15.5, "mean_absolute_difference_in_changes_between_members_as_percent_of_their_mean_size": 17.5}, "HSE06 against r²SCAN": {"on_each_member's_sign": {"agree": 3, "disagree": 0}, "on_each_pair's_order": {"agree": 3, "disagree": 0}, "mean_difference": -0.0467, "mean_absolute_difference_as_percent_of_the_mean_size": 8.7, "mean_absolute_difference_in_changes_between_members_as_percent_of_their_mean_size": 12.3}, "r²SCAN with spin–orbit coupling against r²SCAN": {"on_each_member's_sign": {"agree": 3, "disagree": 0}, "on_each_pair's_order": {"agree": 3, "disagree": 0}, "mean_difference": -0.177, "mean_absolute_difference_as_percent_of_the_mean_size": 32.9, "mean_absolute_difference_in_changes_between_members_as_percent_of_their_mean_size": 49.1}}}]}